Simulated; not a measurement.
{"interface": "Ir(111) under a silica sheet that faces it with 4 hydroxyl groups", "series": ["Ir(111) under sheets of methylated silica", "Metals under a silica sheet that faces them with 4 hydroxyl groups"], "model": "One (111) layer of cristobalite, Si8O12 in a cell, with four methyl groups on its far side, stands for a low-k film. It takes the lattice of a slab of four metal layers, of which two are held. A real film is amorphous, porous and thicker, and a deposited metal can react with it.", "method": "Plane-wave PAW calculations in the DFT code, at 0 K and with no zero-point energy, in a cell 30 Å high with a dipole correction, and a smooth cutoff centred on 570 eV. The structures were relaxed in r²SCAN+rVV10, with 3×3 k-points and 0.25 eV of Gaussian smearing. The values are single points on those, at that lattice. The functionals have 4×4 or 5×5 k-points and 0.2 eV of Gaussian smearing, extrapolated to none, and a search for lower electronic states. The RPA is on PBEsol's orbitals, without spin, on 3×3 k-points with 0.1 eV of Fermi–Dirac smearing and a screening cutoff of 200 eV.", "search": "The learned potential PET-MAD and D3 relaxed 96 random starts of the sheet on the metal, and 48 of the free one. r²SCAN+rVV10 then relaxed 5 and 4 of the low forms in which the sheet stayed whole, and the lowest of each counts. No reaction of the groups was searched for.", "known_errors": "With 2×2 k-points, or a screening cutoff of 150 eV, the RPA's values moved by up to 0.014 J/m² (4%) in three cases on Ru, and by up to 0.026 (14%) in two on Cu. Finer runs than ours didn't finish. With a methylated sheet raised by 4.5 Å, on Ru and on Cu, it gave within 0.003 J/m² of zero. In five cases another random search moved r²SCAN+rVV10's value by under 1% in four, and by 0.04 J/m² (14%) in one. One sheet lacks the dispersion of a thicker film's deeper layers, so its works are probably low.", "lab_check": "This sort has had no lab check, as a brief search found no measured work of adhesion on a low-k film. The nearest value that we have, compared after ours were known, is 0.8 J/m² for solid Cu on SiO2 at 500 °C (Furuya 1995, doi:10.1063/1.360604, from its abstract). For Cu under the hydroxylated sheet the RPA is 82% below that, and r²SCAN+rVV10 63%, though that silica's surface groups are unknown to us.", "doubts": ["Some of these results are doubtful; see the notes after them."], "result": {"quantity": "the work of adhesion, in J/m²", "about": "It's against the bare metal and the free sheet, each relaxed on that lattice. In each method the sheet was also raised rigidly by 0.2 and 0.5 Å, and the work is the largest on a parabola through those three points, within that range, so a rise of 0 means there or closer.", "values": {"r²SCAN+rVV10": 0.348, "r²SCAN": 0.097, "rev-vdW-DF2": 0.226, "RPBE+D4": 0.406, "RPA": 0.188}, "rise_of_the_sheet_A": {"r²SCAN+rVV10": 0.0, "r²SCAN": 0.1, "rev-vdW-DF2": 0.07, "RPBE+D4": 0.0, "RPA": 0.05}}, "r²SCAN+rVV10": {"area_A2": 82.7, "shortest_distance_to_the_metal_A": {"H": 2.44, "O": 2.25, "Si": 3.64}, "work_function_eV": {"bare": 5.62, "covered, which includes the sheet's own dipole": 3.77}, "free_sheets_vacuum_level_on_its_far_side_less_its_near_sides_eV": -1.2, "bader_charge_of_the_sheet_e": -0.05}, "structure": {"about": "Relaxed in r²SCAN+rVV10, in Å.", "cell": [[9.488, 2.348, 0.0], [-6.777, 7.043, 0.0], [0.0, 0.0, 30.0]], "atoms": ["Ir -0.000 0.000 7.500", "Ir 1.355 -0.783 9.713", "Ir 2.713 -1.557 11.903", "Ir 4.076 -2.357 14.070", "Ir -1.355 2.348 7.500", "Ir -0.000 1.565 9.713", "Ir 1.358 0.781 11.895", "Ir 2.714 -0.007 14.115", "Ir -2.711 4.695 7.500", "Ir -1.355 3.913 9.713", "Ir -0.004 3.129 11.878", "Ir 1.362 2.368 14.051", "Ir -4.066 7.043 7.500", "Ir -2.711 6.261 9.713", "Ir -1.354 5.479 11.892", "Ir -0.013 4.680 14.061", "Ir 1.355 2.348 7.500", "Ir 2.711 1.565 9.713", "Ir 4.061 0.780 11.904", "Ir 5.417 -0.005 14.066", "Ir -0.000 4.695 7.500", "Ir 1.355 3.913 9.713", "Ir 2.712 3.126 11.878", "Ir 4.069 2.359 14.066", "Ir -1.355 7.043 7.500", "Ir -0.000 6.261 9.713", "Ir 1.353 5.480 11.898", "Ir 2.731 4.687 14.039", "Ir 4.066 2.348 7.500", "Ir 5.422 1.565 9.713", "Ir 6.785 0.778 11.912", "Ir 8.133 0.001 14.116", "Ir 2.711 4.695 7.500", "Ir 4.066 3.913 9.713", "Ir 5.424 3.130 11.883", "Ir 6.770 2.361 14.070", "Ir 1.355 7.043 7.500", "Ir 2.711 6.261 9.713", "Ir 4.069 5.481 11.879", "Ir 5.429 4.695 14.067", "Ir 6.777 2.348 7.500", "Ir 8.133 1.565 9.713", "Ir 9.484 0.780 11.909", "Ir 10.857 -0.012 14.057", "Ir 5.422 4.695 7.500", "Ir 6.777 3.913 9.713", "Ir 8.130 3.129 11.886", "Ir 9.478 2.355 14.054", "Ir 4.066 7.043 7.500", "Ir 5.422 6.261 9.713", "Ir 6.774 5.479 11.880", "Ir 8.129 4.696 14.069", "Si -0.308 2.547 18.312", "Si -1.397 5.412 18.531", "O -0.523 4.128 18.052", "O 0.712 2.246 19.537", "O -1.754 1.945 18.684", "O 0.390 1.815 17.038", "H -0.038 1.892 16.152", "C -1.409 5.490 20.375", "H -0.398 5.632 20.762", "H -2.035 6.312 20.731", "H -1.805 4.560 20.791", "Si -4.193 6.366 17.933", "Si -4.522 8.855 19.841", "O -4.144 7.419 19.172", "O -2.923 5.374 17.963", "O -5.537 5.487 18.109", "O -4.229 7.214 16.534", "H -4.940 7.893 16.570", "C -4.273 8.763 21.661", "H -3.246 8.478 21.895", "H -4.462 9.738 22.114", "H -4.941 8.038 22.128", "Si 3.791 4.161 18.355", "Si 3.214 7.005 19.297", "O 3.766 5.477 19.298", "O 5.288 3.795 17.869", "O 3.254 2.915 19.217", "O 2.783 4.506 17.120", "H 2.754 3.902 16.349", "C 3.475 7.732 20.967", "H 4.534 7.761 21.231", "H 3.089 8.752 21.001", "H 2.950 7.143 21.722", "Si 0.697 7.440 17.673", "Si -0.154 10.171 18.520", "O 0.466 9.027 17.527", "O 1.619 7.039 18.951", "O -0.737 6.744 17.875", "O 1.496 6.873 16.354", "H 1.998 6.043 16.527", "C -0.515 9.445 20.181", "H -1.209 8.607 20.097", "H 0.403 9.081 20.648", "H -0.965 10.189 20.842"]}, "notes_on_the_results": {"doubts": ["In RPBE+D4 the DFT code warned of dispersion_reference_change.", "In RPA the DFT code warned of large_rpa_mesh_correction."]}, "run_times": ["r²SCAN+rVV10 relaxation of a bulk crystal, in the DFT code (4 atoms): 14 s on 8 vCPUs (AMD EPYC).", "r²SCAN+rVV10 relaxation, in the DFT code, 10 runs (44 to 96 atoms): 38 to 305 s each on 16 vCPUs (AMD EPYC).", "relaxations with the learned potential PET-MAD and D3, and not DFT, 2 runs (44 to 96 atoms): 148 to 1,015 s each on 16 vCPUs (AMD EPYC).", "r²SCAN+rVV10 single point, in the DFT code, 6 runs (44 to 96 atoms): 13 to 42 s each on one H200.", "r²SCAN single point, in the DFT code, 5 runs (44 to 96 atoms): 11 to 44 s each on one H200.", "rev-vdW-DF2 single point, in the DFT code, 5 runs (44 to 96 atoms): 12 to 30 s each on one H200.", "RPBE+D4 single point, in the DFT code, 5 runs (44 to 96 atoms): 9 to 27 s each on one H200.", "RPA@PBEsol single point, in the DFT code, 5 runs (44 to 96 atoms): 84 to 465 s each on one H200."]}